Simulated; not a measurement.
{"formula": "Li2Mo2O5(SeO3)2", "space_group": "Pmn2_1", "property": "relaxed structure and ground state", "method": {"name": "vdW-DF-cx", "program": "VASP 6.6.1", "in_general": "The crystal is relaxed with density functional theory in VASP, a plane-wave PAW code, using vdW-DF-cx, a nonlocal van der Waals functional, with spin. DFT starts from a learned potential's guess (PET-MAD or PET-OMat) where that lies near the starting structure, and from the starting structure too where the guess goes far. A few collinear magnetic orders are tried wherever a moment survives, and the relaxation keeps the starting symmetry unless such an order lowers it. All this is at 0 K, for perfectly ordered crystals, without zero-point energy, spin–orbit coupling or a Hubbard U. VASP gives the energies, forces and stresses, and our own optimiser moves the atoms and the cell, with the stress corrected for the finite cutoff."}, "values": {"volume_Å3_per_atom": 13.09, "density_g_per_cm3": 4.03, "formation_energy_eV_per_atom": -1.669, "band_gap_eV": 2.42, "least_direct_gap_eV": 2.43, "magnetic_order": "none"}, "structure": {"cell": {"a": 8.284, "b": 16.712, "c": 19.288}, "sites": [["Li", "2a", 0, 0.0026, 0], ["Li", "2a", 0, 0.0148, 0.4847], ["Li", "2a", 0, 0.4936, 0.2515], ["Li", "2a", 0, 0.4982, 0.7308], ["Li", "4b", 0.2255, 0.3419, 0.4925], ["Li", "4b", 0.227, 0.166, 0.2433], ["Li", "4b", 0.2382, 0.676, 0.486], ["Li", "4b", 0.2383, 0.8373, 0.2417], ["Mo", "4b", 0.2017, 0.8627, 0.5714], ["Mo", "4b", 0.203, 0.8414, 0.0606], ["Mo", "4b", 0.2035, 0.0031, 0.8451], ["Mo", "4b", 0.2039, 0.6485, 0.8145], ["Mo", "4b", 0.2059, 0.4885, 0.093], ["Mo", "4b", 0.2068, 0.3501, 0.8123], ["Se", "2a", 0, 0.012, 0.2208], ["Se", "2a", 0, 0.1722, 0.8799], ["Se", "2a", 0, 0.2369, 0.3904], ["Se", "2a", 0, 0.2626, 0.6405], ["Se", "2a", 0, 0.2693, 0.111], ["Se", "2a", 0, 0.4659, 0.9249], ["Se", "2a", 0, 0.5233, 0.4663], ["Se", "2a", 0, 0.6568, 0.1236], ["Se", "2a", 0, 0.7045, 0.6737], ["Se", "2a", 0, 0.7835, 0.3653], ["Se", "2a", 0, 0.7988, 0.9187], ["Se", "2a", 0, 0.9826, 0.678], ["O", "2a", 0, 0.0064, 0.7659], ["O", "2a", 0, 0.0099, 0.8966], ["O", "2a", 0, 0.1049, 0.251], ["O", "2a", 0, 0.1785, 0.6848], ["O", "2a", 0, 0.2697, 0.8484], ["O", "2a", 0, 0.2743, 0.0258], ["O", "2a", 0, 0.3148, 0.4439], ["O", "2a", 0, 0.4019, 0.7913], ["O", "2a", 0, 0.4804, 0.0139], ["O", "2a", 0, 0.4925, 0.1422], ["O", "2a", 0, 0.5999, 0.7839], ["O", "2a", 0, 0.6179, 0.4914], ["O", "2a", 0, 0.7254, 0.8556], ["O", "2a", 0, 0.7534, 0.0923], ["O", "2a", 0, 0.7872, 0.6197], ["O", "2a", 0, 0.8027, 0.2814], ["O", "2a", 0, 0.8886, 0.0287], ["O", "2a", 0, 0.9184, 0.5526], ["O", "4b", 0.1557, 0.1979, 0.1322], ["O", "4b", 0.1561, 0.2501, 0.5763], ["O", "4b", 0.1573, 0.257, 0.3295], ["O", "4b", 0.1583, 0.7282, 0.7284], ["O", "4b", 0.1579, 0.4764, 0.5151], ["O", "4b", 0.1575, 0.6145, 0.0771], ["O", "4b", 0.1596, 0.9637, 0.2673], ["O", "4b", 0.1621, 0.4007, 0.9166], ["O", "4b", 0.1607, 0.7122, 0.3767], ["O", "4b", 0.1626, 0.1334, 0.8343], ["O", "4b", 0.1645, 0.9176, 0.6743], ["O", "4b", 0.1651, 0.768, 0.9683], ["O", "4b", 0.1684, 0.9815, 0.4136], ["O", "4b", 0.1675, 0.0936, 0.5202], ["O", "4b", 0.1692, 0.4103, 0.2664], ["O", "4b", 0.1701, 0.0631, 0.0439], ["O", "4b", 0.1684, 0.5716, 0.2921], ["O", "4b", 0.172, 0.4919, 0.6629], ["O", "4b", 0.1992, 0.8744, 0.1454], ["O", "4b", 0.2022, 0.7943, 0.5043], ["O", "4b", 0.215, 0.9015, 0.8304], ["O", "4b", 0.2198, 0.6097, 0.8973], ["O", "4b", 0.2332, 0.2874, 0.7415], ["O", "4b", 0.2356, 0.3867, 0.0798]], "relaxed_in": "vdW-DF-cx", "starting_structure": "a measured one from the Crystallography Open Database", "before_relaxation": {"space_group": "Pmn2_1", "cell": {"a": 8.269, "b": 16.655, "c": 19.232}, "sites": [["Li", "2a", 0, 0.0016, 0], ["Li", "2a", 0, 0.0117, 0.4862], ["Li", "2a", 0, 0.4912, 0.2506], ["Li", "2a", 0, 0.4953, 0.7346], ["Li", "4b", 0.216, 0.3392, 0.4954], ["Li", "4b", 0.223, 0.1666, 0.2443], ["Li", "4b", 0.234, 0.6741, 0.4864], ["Li", "4b", 0.235, 0.838, 0.2448], ["Mo", "4b", 0.2011, 0.8625, 0.5733], ["Mo", "4b", 0.2022, 0.8428, 0.0637], ["Mo", "4b", 0.2037, 0.0024, 0.8477], ["Mo", "4b", 0.2042, 0.6478, 0.8172], ["Mo", "4b", 0.2061, 0.4896, 0.0961], ["Mo", "4b", 0.2066, 0.3508, 0.8149], ["Se", "2a", 0, 0.0107, 0.2245], ["Se", "2a", 0, 0.1726, 0.8814], ["Se", "2a", 0, 0.2366, 0.3904], ["Se", "2a", 0, 0.2642, 0.6385], ["Se", "2a", 0, 0.2661, 0.1167], ["Se", "2a", 0, 0.4655, 0.9284], ["Se", "2a", 0, 0.5183, 0.4701], ["Se", "2a", 0, 0.6584, 0.1257], ["Se", "2a", 0, 0.7058, 0.6767], ["Se", "2a", 0, 0.7807, 0.3693], ["Se", "2a", 0, 0.7983, 0.9206], ["Se", "2a", 0, 0.9834, 0.6806], ["O", "2a", 0, 0.0039, 0.7673], ["O", "2a", 0, 0.0078, 0.8986], ["O", "2a", 0, 0.1024, 0.2551], ["O", "2a", 0, 0.1826, 0.6853], ["O", "2a", 0, 0.2693, 0.8493], ["O", "2a", 0, 0.274, 0.0322], ["O", "2a", 0, 0.3126, 0.4442], ["O", "2a", 0, 0.4021, 0.7925], ["O", "2a", 0, 0.4801, 0.0161], ["O", "2a", 0, 0.4916, 0.1455], ["O", "2a", 0, 0.5989, 0.7867], ["O", "2a", 0, 0.613, 0.4939], ["O", "2a", 0, 0.7242, 0.8604], ["O", "2a", 0, 0.7544, 0.0942], ["O", "2a", 0, 0.7878, 0.6239], ["O", "2a", 0, 0.8003, 0.2857], ["O", "2a", 0, 0.8915, 0.0326], ["O", "2a", 0, 0.9177, 0.5523], ["O", "4b", 0.1546, 0.1971, 0.1355], ["O", "4b", 0.1548, 0.2505, 0.578], ["O", "4b", 0.1555, 0.2572, 0.3317], ["O", "4b", 0.1561, 0.7279, 0.7305], ["O", "4b", 0.1567, 0.4736, 0.5182], ["O", "4b", 0.1572, 0.616, 0.0809], ["O", "4b", 0.157, 0.9625, 0.2691], ["O", "4b", 0.159, 0.4019, 0.92], ["O", "4b", 0.1586, 0.7119, 0.3798], ["O", "4b", 0.1604, 0.1331, 0.8372], ["O", "4b", 0.1613, 0.92, 0.6756], ["O", "4b", 0.162, 0.7701, 0.9706], ["O", "4b", 0.1678, 0.9822, 0.4151], ["O", "4b", 0.1704, 0.0925, 0.5247], ["O", "4b", 0.1696, 0.4099, 0.2693], ["O", "4b", 0.1714, 0.065, 0.0435], ["O", "4b", 0.1712, 0.5716, 0.2944], ["O", "4b", 0.172, 0.4907, 0.6656], ["O", "4b", 0.1996, 0.873, 0.1486], ["O", "4b", 0.2009, 0.7931, 0.5076], ["O", "4b", 0.217, 0.902, 0.8334], ["O", "4b", 0.2223, 0.6094, 0.8992], ["O", "4b", 0.2358, 0.2891, 0.7452], ["O", "4b", 0.2369, 0.3889, 0.0828]]}}, "measured": ["The calculation began from the structure of COD 4330274 (Inorganic Chemistry, 2012, doi:10.1021/ic301334c)."], "notes_on_the_results": {"notes": ["Relaxed Li₂Mo₂O₅(SeO₃)₂: space group Pmn2_1, 204 atoms in the primitive cell, 13.09 Å³ per atom, 4.03 g/cm³", "Neighbours: Li1 and Li4 have 4 O at 1.93 to 2.00 Å [LiO₄ tetrahedron, angles 94 to 114°]. Li2 and Li3 have 5 O at 2.00 to 2.11 Å [LiO₅ square pyramid]. Li5, Li6, Li7 and Li8 have 6 O at 1.99 to 2.45 Å. Mo1, Mo3 and Mo6 have 6 O (2 at 1.71 to 1.73, 2 at 1.95 to 1.96 and 2 at 2.21 to 2.29 Å, the nearest two 102 to 104° apart) [MoO₆ octahedron, uneven bonds, angles 71 to 104°]. Mo2, Mo4 and Mo5 have 6 O (2 at 1.71 to 1.74 and 4 at 1.95 to 2.32 Å, the nearest two 103 to 104° apart) [MoO₆ octahedron, uneven bonds, angles 71 to 104°]. Se1, Se2, Se3, Se4, Se5, Se6, Se7, Se8, Se9, Se10, Se11 and Se12 have 3 O at 1.65 to 1.80 Å [SeO₃ trigonal pyramid]. O1, O5, O9, O13, O14 and O15 have 1 Se at 1.72 to 1.74 Å and 2 Mo at 2.27 to 2.32 Å. O2, O8, O10, O11, O17 and O18 have 2 Mo at 1.95 to 1.97 Å and 1 Li at 1.98 to 2.11 Å. O3, O7, O12 and O16 have 1 Se at 1.65 to 1.66 Å and 2 Li at 2.14 to 2.20 Å. O4 and O6 have 1 Se at 1.65 Å and 2 Li at 2.44 to 2.45 Å. O19, O20, O21, O23, O25 and O27 have 1 Se at 1.79 to 1.80 Å, 1 Mo at 1.95 to 1.97 Å (Se–O–Mo 129 to 134°) and 1 Li at 2.27 to 2.36 Å. O22, O24, O26, O28, O29 and O30 have 1 Se at 1.73 to 1.75 Å, 1 Li at 2.02 to 2.13 Å and 1 Mo at 2.16 to 2.21 Å. O31, O32, O33, O34, O35, O36, O37, O38, O39, O40, O41 and O42 have 1 Mo at 1.71 to 1.74 Å and 1 Li at 1.93 to 2.10 Å. The shortest Mo–Mo distance is 3.34 Å, Li–Mo 3.37 Å and Li–Li 3.74 Å.", "Formation energy: −1.669 eV per atom, from bcc Li (space group Im-3m), bcc Mo (space group Im-3m), trigonal Se (space group P3_121) and O₂ molecules.", "Magnetism: no moments survive from a start with parallel spins.", "Band gap (vdW-DF-cx): 2.42 eV, indirect, from Γ to the zone-boundary point k = (0.5, 0.5, 0). The least direct gap is 2.43 eV, at the zone-boundary point k = (0.5, 0.5, 0). Here k is in the reciprocal axes of the conventional cell."]}, "run_times": {"this_calculation": ["The learned potential PET-MAD, first guess at the structure, which DFT may not use (204 atoms): 54 s on 4 vCPUs (Intel Xeon).", "VASP, vdW-DF-cx single point, 2 runs (204 atoms): 3.7 h (4 k-points, spin-polarised, light settings) and 3.8 h (8 k-points) on 32 vCPUs.", "The learned potential PET-OMat, finite-difference Hessian to precondition DFT's relaxation (204 atoms): 2.7 min on 4 vCPUs (AMD EPYC).", "VASP, vdW-DF-cx relaxation (204 atoms, 4 k-points, 6 steps): 9.6 h on 32 vCPUs (Intel Xeon).", "VASP, vdW-DF-cx single point with band energies (204 atoms, 4 k-points, bands at 36 k-points): 9.1 h on 32 vCPUs (Intel Xeon).", "Together these used 837 vCPU-hours."]}}